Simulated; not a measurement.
{"formula": "KFeGe2O6", "space_group": "C2/c", "property": "band gap", "method": {"name": "HSE06, without phonons or spin–orbit coupling", "program": "dft", "known_error": "In our tests on 44 magnetic insulators of 3d metals, HSE06 missed the measured gap, mostly an edge of absorption, by 0.7 eV on average, and was usually too wide."}, "notes": ["Whether the gap is direct is judged in the zone of the magnetic cell, which is twice as large as the crystal's primitive cell and folds its bands.", "Excitations within a partly filled d shell can absorb light far below this gap.", "The remaining notes are on the crystal's structure and ground state.", "r²SCAN+U can choose the wrong magnetic order, or give one to a crystal that really has none."], "values": {"band_gap_eV": 4.2, "gap_type": "direct", "least_direct_gap_eV": 4.2, "sizes_of_the_largest_moments_within_atomic_spheres_μB": {"Fe": 4.04, "O": 0.1}}, "structure": {"cell": {"a": 10.125, "b": 9.255, "c": 5.563, "beta": 105.64}, "sites": [["K", "4e", 0, 0.194, 0.25], ["Fe", "4e", 0, 0.5995, 0.25], ["Ge", "8f", 0.2166, 0.092, 0.8058], ["O", "8f", 0.105, 0.4329, 0.1155], ["O", "8f", 0.1471, 0.0111, 0.0308], ["O", "8f", 0.1466, 0.2629, 0.7341]], "relaxed_in": "r²SCAN+U (U = 2.5 eV on Fe)", "starting_structure": "a calculated one from the Open Quantum Materials Database"}, "ground_state": {"method": "r²SCAN+U", "program": "dft", "energy_above_hull_meV_per_atom": 23, "band_gap_eV": 3.08, "magnetic_order": "antiferromagnetic"}, "run_times": {"this_property": ["HSE06 single point with band energies (40 atoms, 12 k-points, bands at 9 k-points, spin-polarised): 2.2 min on 16 vCPUs (Intel Xeon)."]}}